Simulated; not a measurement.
{"step": "Al(CH3CH(CH2)CH3)Br* → AlBr* + CH3CH(CH2)CH3*", "abbreviations": {"CH3CH(CH2)CH3": "isobutyl, C4H9"}, "face": "Al₃Ta(110)", "about": "Part of a network of reactions for the thermal atomic layer deposition of Al3Ta on itself. The slab was cut from the crystal at rev-vdW-DF2's lattice (a = 3.846, c = 8.550 Å), and is 8.1 Å thick, with its lowest 57% of atoms held and Al outermost. In rev-vdW-DF2 it had the lowest surface energy of 23 endings of 9 low-index faces that aren't polar, each in its smallest cell, at chemical potentials midway between those of the film's equilibria with its two neighbouring solids. In rev-vdW-DF2's tests of this slab with Cl, CO and an adatom, a finer k-mesh than the energies' moved an energy of adsorption by up to 0.01 eV (0.7%), a wider cell (where the site was the same) by 0.01 eV (0.6%), and more held layers by 0.04 eV (2.3%), where the percentages are of those energies' mean size.", "method": "Plane-wave PAW DFT in our DFT code. rev-vdW-DF2 made the structures and vibrations, from starts that learned potentials proposed, and r²SCAN+rVV10, optB88-vdW and RPBE are single points on those structures. optB88-vdW is close kin to rev-vdW-DF2, so their agreement shows little, and RPBE has no dispersion, so it binds large fragments too weakly. A star marks what is adsorbed. Each fragment is alone in its cell on a clean face, where a film that grows is crowded and rough. Energies are electronic, with no zero-point energy unless they say so. The slab is Al66Ta18, with its lowest 48 atoms held, in a cell of 1.40 nm² by 27.5 Å, with a dipole correction. Its k-mesh is 2×2 shifted for structures and 3×3 for energies, which are extrapolated from a Gaussian smearing of 0.2 eV. Each energy had a search for lower electronic states. rev-vdW-DF2's also tested for a magnet, and the other methods have spin only where it found one. Wavenumbers are with the slab held still, so by the reduced mass the stretch of a bond to one of its atoms is too low, by up to about half where that atom is much the lighter. Reactants and products are each at their lowest found, and apart, from runs that aren't among those timed here. Atoms count as bonded within 1.22 times the sum of their covalent radii plus 0.1 Å, and hollows of different stacking aren't told apart.", "search": "The learned potential PET-MAD began 18 scans and 40 guesses with the bonds half made, and refined the lowest, which it also tried at 24 other places. Another learned potential climbed from 32 copies of the lowest tops. DFT tried 4 of the lowest paths, and a lower one may exist. Moves between sites and conformers are taken to be faster than the step. One calculator jumped between all these structures, which is the likely cause of any warning on its trajectory's energy.", "known_errors": ["Against 15 barriers of small molecules on Ru, Rh, Ir and NiAl, derived from measurements (three are those of functionals that match molecular beams, one of them RPBE), the mean absolute error was 0.41 eV (46% of the mean size) in rev-vdW-DF2, 0.50 (55%) in r²SCAN+rVV10, 0.35 (39%) in optB88-vdW and 0.16 (18%) in RPBE. On average rev-vdW-DF2 put the 7 from the gas 0.56 eV (77%) too low, the 5 splittings on the surface 0.29 eV (31%) too low and the 3 recombinations 0.28 eV (22%) too high. In rev-vdW-DF2, 29 differences between them of over 0.2 eV (0.87 on average) were 58% off, and 86% had the right sign. So rev-vdW-DF2 missed our pass mark (0.2 eV and 25%, with differences under 50% off and 85% right in sign). RPBE met it. Trends between faces are barely tested. No measured case had a halogen, a precursor or a large ligand, or was on Mo or a silicide.", "In all 26 whole reactions that were checked against tabulated enthalpies (of metal halides, carbonyls and RuO₄), all four methods put the way from the gaseous precursor to the film too far uphill, by a mean 1.6 to 1.9 eV a molecule (47% to 57% of the mean size). Their spread doesn't show this error, and how it's shared among the steps is unknown.", "A random 162 steps were searched again on PET-MAD alone, about three times as hard and from another seed. In rev-vdW-DF2 its top was over 0.1 eV lower (about 14% of a typical barrier) in 24, and that much higher in 11. Only 10 of the lower ones were converged saddles that lead to the products, and those were at most 0.5 eV lower.", "As a test of the program alone, VASP made r²SCAN+rVV10 single points on the same structures for 1099 steps of smaller fragments without spin. Its barriers differed from our DFT code's by a mean 0.004 eV (0.6% of their mean size), and by at most 0.03."], "outcome": "The top is a saddle that was converged on DFT's forces, with a negative curvature along its mode. DFT relaxations from its two sides gave the structures before and after it. Those could stop at 0.05 eV/Å, so either may be a shelf and no true minimum.", "top_above_the_reactants_eV": {"r²SCAN+rVV10": 1.14, "optB88-vdW": 1.13, "RPBE": 1.09}, "reaction_energy_eV": {"rev-vdW-DF2": 0.63, "r²SCAN+rVV10": 0.82, "optB88-vdW": 0.6, "RPBE": 0.61, "range": "0.22 eV, 33% of their mean size (0.22 eV without RPBE)", "signs": "agree"}, "rates": {"about": "By transition-state theory, at kT/h over the highest in free energy of the top and the two sides, with no tunnelling, diffusion or count of equivalent paths. Where two fragments meet, a constant is per site, and is to be multiplied by both coverages. The adsorbate's atoms vibrate harmonically on a rigid slab, with imaginary modes and those under 50 cm⁻¹ raised to that, which understates the entropy of what is loosely bound.", "°C": [200, 300, 400], "forward": {"rev-vdW-DF2_zero_point_change_to_the_top_eV": -0.02, "rev-vdW-DF2_prefactor_over_the_top_at_300_°C_per_s": "2.4e+12", "log10_rate_constant_per_s": {"rev-vdW-DF2": [0.8, 2.8, 4.2], "r²SCAN+rVV10": [0.5, 2.6, 4.0], "optB88-vdW": [0.6, 2.7, 4.2], "RPBE": [1.0, 3.0, 4.4], "range": [0.5, 0.4, 0.4], "range_without_RPBE": [0.3, 0.2, 0.2]}}, "backward": {"rev-vdW-DF2_zero_point_change_to_the_top_eV": -0.02, "rev-vdW-DF2_prefactor_over_the_top_at_300_°C_per_s": "2.5e+12", "log10_rate_constant_per_s": {"rev-vdW-DF2": [7.5, 8.4, 9.0], "r²SCAN+rVV10": [9.2, 9.8, 10.2], "optB88-vdW": [7.0, 8.0, 8.7], "RPBE": [7.5, 8.4, 9.0], "range": [2.2, 1.8, 1.5], "range_without_RPBE": [2.2, 1.8, 1.5]}}}, "in_rev-vdW-DF2": {"apart": {"Al(CH3CH(CH2)CH3)Br*": "Al to 4 Al and 1 Ta; Br to 1 Al", "AlBr*": "Al to 4 Al and 1 Ta", "CH3CH(CH2)CH3*": "C to 1 Al"}, "along_the_path": {"before": {"eV_against_the_top_on_the_structures_mesh": -1.07, "parting_Al1–C3_Å": 1.99, "bonded": "Al to 4 Al and 1 Ta; Br to 1 Al"}, "top": {"eV_against_the_top_on_the_structures_mesh": 0.0, "parting_Al1–C3_Å": 2.42, "bonded": "Al to 5 Al; C to 1 Al"}, "after": {"eV_against_the_top_on_the_structures_mesh": -0.24, "parting_Al1–C3_Å": 3.59, "bonded": "Al to 5 Al and 1 Ta; C to 1 Al"}}, "at_the_top": {"bonds_to_the_slab_Å": {"Al1–Al(s)": [2.6, 2.67, 2.8, 2.86, 2.92], "C3–Al(s)": [2.16]}, "own_bonds_Å": {"Al1–Br2": 2.34, "Al1–C3": 2.42, "C3–C6": 1.54, "C6–C8": 1.53, "C6–C12": 1.53}, "bader_charge_e": -0.78, "bader_charges_e": {"Al1": 0.8, "Br2": -0.77, "C3": -0.76, "C6": 0.08, "C8": 0.01, "C12": 0.02}, "work_function_eV": {"clean": 4.01, "with_it": 4.26}, "largest_move_of_a_slab_atom_Å": 0.27, "wavenumbers_cm-1": "57i 22 38 55 62 85 96 135 147 198 224 233 280 371 384 399 485 507 807 901 924 939 959 1040 1136 1156 1161 1293 1297 1345 1363 1372 1429 1436 1446 1455 2764 2859 2885 2913 2929 2972 2991 2997 3013", "structure_Å": "Al1 0.00 0.00 1.34; Br2 1.24 0.46 3.27; C3 -1.49 -1.61 2.37; H4 -1.51 -0.56 2.78; H5 -2.58 -1.79 2.36; C6 -0.82 -2.53 3.39; H7 0.28 -2.49 3.24; C8 -1.26 -3.98 3.18; H9 -1.01 -4.33 2.16; H10 -0.78 -4.66 3.90; H11 -2.36 -4.07 3.30; C12 -1.12 -2.09 4.83; H13 -0.62 -2.75 5.56; H14 -2.20 -2.13 5.02; H15 -0.77 -1.06 5.01; Al(s) 0.05 0.00 -1.26; Al(s) -1.29 -2.08 0.27; Al(s) 1.41 2.19 0.02; Al(s) 1.41 -2.11 0.01; Al(s) -1.27 2.16 0.09"}}, "notes_on_the_results": {"doubts": ["AlBr* moves an atom of the slab by 0.83 Å, so it doesn't simply lie on the face as that was cut."]}, "run_times": ["a search for a fragment's poses with the learned potential PET-MAD (99 atoms): 936 s on 16 vCPUs (Intel Xeon).", "a search for a step's saddles with the learned potential PET-MAD (99 atoms): 926 s on 16 vCPUs (AMD EPYC).", "rev-vdW-DF2 search for a saddle and its ends in our DFT code, with the learned potential PET-MAD choosing the steps, 2 runs (99 atoms): 315 to 6,965 s each on 16 vCPUs (Intel Xeon).", "rev-vdW-DF2 relaxation of a slab in our DFT code (84 atoms): 35 s on 16 vCPUs (AMD EPYC).", "rev-vdW-DF2 single point on a slab in our DFT code, with a search for lower electronic states, 3 runs (84 to 99 atoms): 17 to 246 s each on 16 vCPUs (AMD EPYC).", "r²SCAN+rVV10 single point on a slab in our DFT code, with a search for lower electronic states, 2 runs (84 to 99 atoms): 101 to 255 s each on 16 vCPUs (AMD EPYC, Intel Xeon).", "optB88-vdW single point on a slab in our DFT code, with a search for lower electronic states, 2 runs (84 to 99 atoms): 38 to 59 s each on 16 vCPUs (AMD EPYC).", "RPBE single point on a slab in our DFT code, with a search for lower electronic states, 2 runs (84 to 99 atoms): 43 to 47 s each on 16 vCPUs (AMD EPYC).", "searches for saddles and their ends with a learned potential, and not DFT (99 atoms): 26 s on one shared H100.", "rev-vdW-DF2 force constants of an adsorbate by finite differences in our DFT code, 3 runs (99 atoms): 509 to 1,132 s each on 16 vCPUs (AMD EPYC, Intel Xeon)."]}